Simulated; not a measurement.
{"formula": "CeHf3O8", "space_group": "P1", "property": "infrared spectrum", "method": {"name": "r²SCAN, from the harmonic vibrations at Γ and the Born charges", "program": "dft", "known_error": "In our tests of r²SCAN on 200 measured infrared and Raman lines of 41 crystals, half of the frequencies were within 1.6% and nine in ten within 7%, soft ones worst, but no intensity was compared with a measurement."}, "notes": ["By symmetry, the optical modes are 33A, seen in both Raman and infrared spectra.", "Only a few kinds of bond are examined in naming a mode's motion, so it may also stretch others.", "The lines are at their harmonic, transverse frequencies. Stability away from Γ wasn't calculated. Intensities are areas, averaged over directions and for a mole of the formula as it's written. A relative one has the largest as 100. Only the main shares of the kinetic energy are given.", "The values leave out spin–orbit coupling.", "The remaining notes are on the crystal's structure and ground state.", "The gap in r²SCAN is typically 20 to 30% too narrow, by our tests.", "With spin–orbit coupling a gap in r²SCAN is usually too narrow, so it needn't be nearer the real one than the gap without."], "structure": {"cell": {"a": 5.154, "b": 5.175, "c": 5.311, "alpha": 91.42, "beta": 90.39, "gamma": 91.58}, "sites": [["Ce", "1a", 0, 0, 0], ["Hf", "1a", 0.0246, 0.5139, 0.4563], ["Hf", "1a", 0.4815, 0.5132, 0.9538], ["Hf", "1a", 0.4838, 0.0194, 0.513], ["O", "1a", 0.2192, 0.2694, 0.705], ["O", "1a", 0.244, 0.7559, 0.74], ["O", "1a", 0.2951, 0.7592, 0.2535], ["O", "1a", 0.2996, 0.2706, 0.2233], ["O", "1a", 0.6626, 0.1782, 0.8456], ["O", "1a", 0.7218, 0.6904, 0.6495], ["O", "1a", 0.8116, 0.6293, 0.1434], ["O", "1a", 0.8166, 0.1615, 0.365]], "relaxed_in": "r²SCAN", "starting_structure": "an ordered model of a disordered alloy, made by putting other elements into a structure from the Materials Project or the Crystallography Open Database and relaxing it with the learned potential PET-OMat"}, "values": {"infrared_active_lines": 33, "strongest_line_cm-1": 338, "its_intensity_km_per_mol": 2115, "total_intensity_km_per_mol": 13472, "highest_polar_longitudinal_frequency_cm-1": 751, "lines": [{"frequency_cm-1": 91, "symmetry": "A", "relative_intensity": 10, "raman_active": true, "kinetic_energy": "O 43%, Hf 34%, Ce 23%"}, {"frequency_cm-1": 107, "symmetry": "A", "relative_intensity": 6, "raman_active": true, "kinetic_energy": "Hf 80%"}, {"frequency_cm-1": 118, "symmetry": "A", "relative_intensity": 1, "raman_active": true, "kinetic_energy": "Hf 63%, Ce 29%"}, {"frequency_cm-1": 134, "symmetry": "A", "relative_intensity": 1, "raman_active": true, "kinetic_energy": "Hf 75%, Ce 23%"}, {"frequency_cm-1": 136, "symmetry": "A", "relative_intensity": 5, "raman_active": true, "kinetic_energy": "Hf 53%, O 30%, Ce 17%"}, {"frequency_cm-1": 142, "symmetry": "A", "relative_intensity": 5, "raman_active": true, "kinetic_energy": "Hf 62%, Ce 25%"}, {"frequency_cm-1": 156, "symmetry": "A", "relative_intensity": 4, "raman_active": true, "kinetic_energy": "Hf 86%"}, {"frequency_cm-1": 195, "symmetry": "A", "relative_intensity": 43, "raman_active": true, "kinetic_energy": "O 82%"}, {"frequency_cm-1": 222, "symmetry": "A", "relative_intensity": 41, "raman_active": true, "kinetic_energy": "O 70%, Hf 23%"}, {"frequency_cm-1": 233, "symmetry": "A", "relative_intensity": 4, "raman_active": true, "kinetic_energy": "O 45%, Hf 37%, Ce 19%"}, {"frequency_cm-1": 246, "symmetry": "A", "relative_intensity": 14, "raman_active": true, "kinetic_energy": "Hf 41%, O 41%, Ce 18%"}, {"frequency_cm-1": 256, "symmetry": "A", "relative_intensity": 17, "raman_active": true, "kinetic_energy": "Hf 42%, O 32%, Ce 26%"}, {"frequency_cm-1": 266, "symmetry": "A", "relative_intensity": 5, "raman_active": true, "kinetic_energy": "O 44%, Hf 40%, Ce 16%"}, {"frequency_cm-1": 278, "symmetry": "A", "relative_intensity": 32, "raman_active": true, "kinetic_energy": "O 83%"}, {"frequency_cm-1": 289, "symmetry": "A", "relative_intensity": 44, "raman_active": true, "kinetic_energy": "O 90%"}, {"frequency_cm-1": 305, "symmetry": "A", "relative_intensity": 13, "raman_active": true, "kinetic_energy": "O 91%", "motion": "stretches Hf–O"}, {"frequency_cm-1": 314, "symmetry": "A", "relative_intensity": 56, "raman_active": true, "kinetic_energy": "O 91%"}, {"frequency_cm-1": 338, "symmetry": "A", "relative_intensity": 100, "raman_active": true, "kinetic_energy": "O 89%", "motion": "stretches Hf–O"}, {"frequency_cm-1": 347, "symmetry": "A", "relative_intensity": 35, "raman_active": true, "kinetic_energy": "O 96%", "motion": "stretches Hf–O"}, {"frequency_cm-1": 367, "symmetry": "A", "relative_intensity": 77, "raman_active": true, "kinetic_energy": "O 92%", "motion": "stretches Hf–O"}, {"frequency_cm-1": 397, "symmetry": "A", "relative_intensity": 8, "raman_active": true, "kinetic_energy": "O 100%"}, {"frequency_cm-1": 410, "symmetry": "A", "relative_intensity": 47, "raman_active": true, "kinetic_energy": "O 97%"}, {"frequency_cm-1": 451, "symmetry": "A", "relative_intensity": 17, "raman_active": true, "kinetic_energy": "O 98%"}, {"frequency_cm-1": 479, "symmetry": "A", "relative_intensity": 15, "raman_active": true, "kinetic_energy": "O 99%"}, {"frequency_cm-1": 508, "symmetry": "A", "relative_intensity": 5, "raman_active": true, "kinetic_energy": "O 99%", "motion": "stretches Hf–O"}, {"frequency_cm-1": 530, "symmetry": "A", "relative_intensity": 2, "raman_active": true, "kinetic_energy": "O 100%", "motion": "stretches Hf–O"}, {"frequency_cm-1": 552, "symmetry": "A", "relative_intensity": 3, "raman_active": true, "kinetic_energy": "O 100%", "motion": "stretches Hf–O"}, {"frequency_cm-1": 562, "symmetry": "A", "relative_intensity": 9, "raman_active": true, "kinetic_energy": "O 99%", "motion": "stretches Hf–O"}, {"frequency_cm-1": 596, "symmetry": "A", "relative_intensity": 4, "raman_active": true, "kinetic_energy": "O 99%", "motion": "stretches Hf–O"}, {"frequency_cm-1": 616, "symmetry": "A", "relative_intensity": 0, "raman_active": true, "kinetic_energy": "O 99%", "motion": "stretches Hf–O"}, {"frequency_cm-1": 645, "symmetry": "A", "relative_intensity": 0, "raman_active": true, "kinetic_energy": "O 100%", "motion": "stretches Ce–O and Hf–O"}, {"frequency_cm-1": 680, "symmetry": "A", "relative_intensity": 2, "raman_active": true, "kinetic_energy": "O 100%", "motion": "stretches Hf–O"}, {"frequency_cm-1": 714, "symmetry": "A", "relative_intensity": 12, "raman_active": true, "kinetic_energy": "O 100%", "motion": "stretches Hf–O"}]}, "ground_state": {"method": "r²SCAN", "program": "dft", "energy_above_hull_meV_per_atom": 56, "magnetic_order": "none"}, "notes_on_the_results": {"notes": ["The Born charges, as means over directions and each element's atoms, are 5.51 for Ce, 5.35 for Hf and −2.70 for O. A line's dipole needn't follow from the mean Born charges, since their principal values run from −4.15 to −1.34 for O."]}, "run_times": {"this_property": ["r²SCAN DFPT Γ-point phonons, permittivity and Born charges with their ground state (12 atoms, 108 k-points, 144-point k-mesh for the field's response in a reduced basis): 17 min on 16 vCPUs (AMD EPYC)."]}}